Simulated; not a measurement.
{"film": "Mo", "face": "Mo(110)", "precursor": "MoOCl4", "co_reactants": ["HCHO"], "about": "A calculated cycle of thermal atomic layer deposition (ALD), in growth on one face of the film itself, so it says nothing of nucleation on another material. Its values are calculated, and use a measurement only where they say so. The precursor and the process may never have been tried, and volatility wasn't calculated. * marks an adsorbed species, (g) a gas and (s) a solid. Formulas show which atoms are joined, and no multiple bonds.", "caveat": "In rev-vdW-DF2's tests of this slab with Cl, CO and an adatom, a finer k-mesh than the energies' moved an energy of adsorption by up to 0.03 eV (1.5%), a wider cell (where the site was the same) by 0.02 eV (0.8%), and more held layers by 0.02 eV (0.9%), where the percentages are of those energies' mean size.", "series": ["Thermal ALD on Mo(110) with HCHO, in which the metal's precursor changes", "Thermal ALD on Mo(110) from MoOCl4, in which the co-reactant changes", "Thermal ALD from MoOCl4 and HCHO, in which the film or its face changes"], "conditions": "MoOCl4 at 10 Pa for 2 s, then HCHO at 100 Pa for 10 s, each followed by 5 s in vacuum.", "method": {"slab": "The slab was cut from the crystal at rev-vdW-DF2's lattice (a = 3.149 Å), and is 6.7 Å thick, with its lowest 50% of atoms held.", "dft": "Plane-wave PAW DFT in our DFT code. Each adsorbed fragment and each step was calculated alone on a slab about 11 to 14 Å wide. Learned potentials proposed poses and paths, and rev-vdW-DF2 gave the structures and the adsorbates' harmonic vibrations. r²SCAN+rVV10, optB88-vdW and RPBE are single points on those. optB88-vdW is close kin to rev-vdW-DF2, so their agreement shows little. RPBE has no dispersion, and can leave a molecule unbound on those structures, which acts as a false barrier to its landing, so its kinetics means little for bulky precursors.", "network": "The steps were listed by rule: the loss of each ligand, the scissions of small fragments, chosen transfers of H and of ligands, and the ways to volatile products. A step outside that list may be faster. A metal complex or silane that any of our cycles doses is taken only in the pose in which it lands, even where a step makes it on the face. Some have a form that is lower by 0.2 to about 2 eV, so such a step can be far too slow. No step here joins C* to C2*, which can matter. ", "rates": "Harmonic transition-state theory, on the adsorbates' own modes less a saddle's lowest, with those under 50 cm⁻¹ raised to that, and ideal gases with their full entropy. There's no tunnelling, and equivalent paths count once. Diffusion and a molecule's landing in its adsorbed state are assumed to have no barrier. An atom joins or leaves a solid, with no barrier, as a bare adatom. On a flat face a lone one usually lies well above the solid, so the last ligand may leave more easily at a real step or island. A metal atom can also do so with one of the face's O, as at a kink, and in a further run with one halogen. Either can give etching, which may or may not be real. Where DFT's layers of a compound film's own elements, or of Al or Zn, gather into islands, atoms also pass straight between those and the solids, which can speed etching as well as growth, though a step's values are a lone adatom's. Other atoms first have to leave theirs.", "simulation": "Our own mean-field rate equations, with 15 sites a nm² and nothing fitted to measurements, ran from the clean face for up to 100 cycles. Residues can go on building up for thousands, so even a growth that isn't marked as still changing may later fall, or stop. By-products never return, one with a metal, Si or B but no C or H leaves no faster than its vapour pressure in that functional allows (where it isn't also a reactant, and the calculated solids and 100 Pa of O2 can make it up; RPBE's is often many powers of ten above the others', and can give false etching), and the face keeps its structure. In a cycle, residues stay on top and block the face, and a solid that their chemical potentials favour is only noted. The precursor was also run by itself, on the steps that all its cycles on this face share, and once more with its metal's carbides, nitrides, oxides and phosphides free to grow and one atomic layer of the film within reach. Any carbon of its own can also become graphite, with no barrier, in a third such run, and in no other. In those three its own O, and its N except on a nitride, are crowded as its other fragments are. No other solid has a surface of its own, so the model can miss the growth of an oxide that ends a real window. The cycles ended sooner only where they repeated exactly, or were very slow to integrate. Any others are marked as still changing if their deposit varied by over 5% plus 0.005 atoms a nm² in the last 30, unless they swing. A swing's mean can depend on the time steps. Bare foreign adatoms that are under 1e-20 a site name no solid, unless the face also holds islands of them, or bare carbon chains.", "crowding": "A fragment's binding weakens as in DFT's layers of it, or of one with the same two or more atoms other than H, and steeply beyond the densest, which a small cell can make too sharp for a large ligand. Any other, and NH3, is raised by the layer's spreading pressure times its van der Waals footprint, and if it's volatile by at most its binding. Any attraction in DFT's layers is left out, unless single atoms gather into islands. A gas with a calculated vapour pressure counts as volatile above 1e-4 Pa, a sharp switch that can itself start or stop the growth. Only this cycle's own layers lend their curves, so another cycle on this face may crowd the same fragment differently. A molecule that may lie on top of the layer takes almost no room, so one that evaporates slowly can pile up past a layer. A metal complex's saddle is raised as its reactants are, and any other by the mean of its two sides. There are no hydrogen bonds between unlike species, so NH3 and H2O are hindered too much. In 5678 of our rev-vdW-DF2 calculations of a fragment or a saddle in a layer of another, made after this rule was chosen, the mean rise was 0.52 eV, and 0.80 eV by this rule, whose mean error was 0.50 eV (77% of the rises' mean size). 40% of those layers were of O, CO, Cl or F, and 75% on pure metals. A full layer can jam, since a step's products need their whole size in it, which can give a false lack of growth. Growth can be very sensitive to those sizes: making one residue 7% smaller cut one cycle's a hundredfold, and giving fragments that differ only in H their own sizes, in place of one, moved some onsets by over 200 K, in several functionals alike. The model also assumes that H crowds only H, that bare metal atoms crowd only each other, that a co-reactant's own O, N, halogen, Si, B, Al or Zn species crowd only each other (but for O beside a halide or oxide precursor), and that all the rest crowd each other. In DFT's layers those groups do crowd each other. The assumption stands in for a real layer's defects and for reactions on top of it, so the groups' amounts can add up to more than a real face holds. One further run has a single group."}, "checks_against_measurements": ["This model missed our pass mark against published processes (70% of each outcome right, and temperatures within 50 K, better than guessing their median and 75% in order). So did an earlier version, whose cases guided its changes. It ran at its own doses, on flat faces, and is fitted to no case, but wasn't built blind to any. Growth counted, self-limited or not, at any temperature that the paper tried, unless one foreign solid stayed favoured. The figures are rev-vdW-DF2's. Its new cases are too few for a pass. Of 6 processes that grew the metal, it grew it in 3, but all of those are just old cases with one more dose. In 6 that grew an oxide or a nitride, it grew no metal, but nothing else either. For 7 precursors, its temperatures of decomposition were a mean 219 K from the published ones (42% of the absolute temperature; +162 K with its sign), or 120 K (23%; +40 K) if their carbon can become graphite, against 85 K for guessing their median. Many of the published ones are only upper bounds, and one is disputed. On the old cases, which are no test of the changes, it grew the metal in 19 of the 24 that did (RPBE in 4, and rev-vdW-DF2 in 2 if every adsorbate crowds every other), and wrongly in 3 of the 11 that didn't. It was off by 78 K (16%; +58 K) in 18 lowest reported temperatures of growth, against 47 K for guessing, and by 267 K (50%; +255 K) in 8 of decomposition, or 126 K (24%; +37 K) with graphite, against 86 K. Temperatures outside 50 to 650 °C count as those ends, and without graphite 9 of the 15 precursors didn't decompose below 650 °C. Most of the processes that grew the metal burn the ligands of Ru, Rh or Ir, and none confirms the model's growth from a chloride, or of a silicide or an aluminide.", "Against the tabulated enthalpies of 26 whole reactions of 12 precursors (halides, carbonyls and RuO₄), for each molecule of precursor, the mean absolute error was 1.57 eV (47% of the mean size) in rev-vdW-DF2, 1.59 (47%) in r²SCAN+rVV10, 1.94 (57%) in optB88-vdW and 1.76 (52%) in RPBE. Every one was too far uphill in every method, so the methods' spread doesn't show this error. VASP repeated three of them in all but RPBE, and was a further 0.05 to 0.36 eV uphill (2% to 13% of the error). In rev-vdW-DF2, 93 differences between them of over 0.3 eV (5.1 on average) were 15% off, and 95% had the right sign. So rev-vdW-DF2 missed our pass mark (0.5 eV and 15%). For 3 that burn two precursors' ligands, the mean absolute error was 5.53 eV (8.9% of the mean size) in rev-vdW-DF2, 4.46 (7.1%) in r²SCAN+rVV10, 5.67 (9.1%) in optB88-vdW and 4.88 (7.8%) in RPBE. So rev-vdW-DF2 missed our pass mark (the same).", "Against 15 barriers of small molecules on Ru, Rh, Ir and NiAl, derived from measurements (three are those of functionals that match molecular beams, one of them RPBE), the mean absolute error was 0.41 eV (46% of the mean size) in rev-vdW-DF2, 0.50 (55%) in r²SCAN+rVV10, 0.35 (39%) in optB88-vdW and 0.16 (18%) in RPBE. On average rev-vdW-DF2 put the 7 from the gas 0.56 eV (77%) too low, the 5 splittings on the surface 0.29 eV (31%) too low and the 3 recombinations 0.28 eV (22%) too high. In rev-vdW-DF2, 29 differences between them of over 0.2 eV (0.87 on average) were 58% off, and 86% had the right sign. So rev-vdW-DF2 missed our pass mark (0.2 eV and 25%, with differences under 50% off and 85% right in sign). RPBE met it. Trends between faces are barely tested. No measured case had a halogen, a precursor or a large ligand, or was on Mo or a silicide.", "Against 9 binding energies of H, O and small molecules on Ru, Rh and Ir, derived from measurements, the mean absolute error was 0.33 eV (29% of the mean size) in rev-vdW-DF2, 0.49 (43%) in r²SCAN+rVV10, 0.33 (29%) in optB88-vdW and 0.29 (25%) in RPBE. In rev-vdW-DF2, all of them were too strong. RPBE's error is mostly that of NH₃ and two alkanes, which it binds too weakly or not at all. In rev-vdW-DF2, 7 differences between them of over 0.2 eV (0.61 on average) were 25% off, and 100% had the right sign. So rev-vdW-DF2 missed our pass mark (0.2 eV and 25%, with differences under 50% off and 85% right in sign). Trends between faces are barely tested. No measured case had a halogen, a precursor or a large ligand, or was on Mo or a compound."], "this_network": {"fragments": 56, "steps": {"with a saddle": 98, "with no saddle on their lowest proposed path": 3, "with an estimated top": 5, "dropped, since a fragment of theirs falls apart by itself": 2, "left out for want of a value": 1}, "layers": 11, "left_out": ["MoCl* + H* → Mo* + HCl*"]}, "how_steps_are_given": "Each functional's list is the reaction energy and the barrier (electronic, in eV), and log10 of the rate constant per second at 200, 300 and 400 °C. All are for the bare face, and count from reactants that lie apart, so crowding changes them. A rate is the constant times each reactant's coverage, and a landing's is for one site at its dose's pressure. The bonds and the prefactor are rev-vdW-DF2's, and the prefactor goes with the electronic barrier at 300 °C. The lists of fastest steps rank only scissions, chosen transfers and desorption, and not additions or most other reverse steps, which may be faster.", "cycle": {"simulation": "rev-vdW-DF2's at 400 °C", "outcome": "no growth of Mo, with solid MoO2 favoured", "route": "A closed route for one unit of film, which doesn't run at any useful rate. It's pieced together from the commonest steps in any of that simulation's cycles, with a preference for taking up a co-reactant and for ordinary by-products.", "net": {"reaction": "MoOCl4(g) + 2 HCHO(g) → Mo(s) + CO2(g) + CO(g) + 4 HCl(g)", "electronic energy, and free energy at 200, 300 and 400 °C with each gas at 1 bar, in eV": {"rev-vdW-DF2": [0.86, -1.24, -1.62, -2.01], "r²SCAN+rVV10": [0.86, -1.24, -1.62, -2.0], "optB88-vdW": [1.13, -0.97, -1.35, -1.73], "RPBE": [0.68, -1.42, -1.8, -2.18]}, "agreement": "The functionals agree on the sign at 300 °C, where they differ by up to 0.45 eV, or 28% of its mean size.", "by_other_methods": {"about": "Enthalpy at 298 K, partly from measurement. The gases and the solid's free atoms are in each method, in Gaussians, with rev-vdW-DF2's vibrations. The atoms condense by their elements' measured enthalpies of sublimation (CRC Handbook, 2000), and a compound forms from its elements in rev-vdW-DF2. It has no spin–orbit coupling, whose lowering of a heavy atom would put deposition further downhill. No rate or simulation uses it. Against the tabulated enthalpies of 12 reductions of gaseous halides and oxides by H₂, the mean absolute error was 0.46 eV (20% of the mean size) in ωB97M-V, 0.55 (23%) in ωB97M(2) and 0.35 (15%) in CCSD(T). So ωB97M-V missed our pass mark (0.5 eV and 15%). On the 26 reactions by which the slabs' methods were checked, the mean absolute error was 0.72 eV (21% of the mean size) in ωB97M-V, 0.85 (25%) in ωB97M(2) and 0.32 (9.4%) in CCSD(T). On the 3 that burn ligands, the mean absolute error was 1.68 eV (2.7% of the mean size) in ωB97M-V, 1.68 (2.7%) in ωB97M(2) and 0.32 (2.1%) in CCSD(T) (on the 1 that gave a value). No scored case had Rh or Ir.", "enthalpy_at_25_°C_eV": {"CCSD(T)": -1.29, "ωB97M-V": -1.63, "ωB97M(2)": -0.86}}}, "doses": [{"dose": "MoOCl4", "sum": "MoOCl4(g) + 4 H* → Mo(s) + 4 HCl(g) + O*", "steps": [{"step": "MoOCl4(g) → MoOCl4*", "rev-vdW-DF2": [-6.07, 0.0, 3.7, 3.7, 3.6], "r²SCAN+rVV10": [-6.79, 0.0, 3.7, 3.7, 3.6], "optB88-vdW": [-5.98, 0.0, 3.7, 3.7, 3.6], "RPBE": [-3.88, 0.0, 3.7, 3.7, 3.6]}, {"step": "MoOCl4* → MoCl4* + O*", "note": "In DFT further bonds parted beyond its top.", "rev-vdW-DF2": [-1.16, 0.16, 10.8, 11.0, 11.2], "r²SCAN+rVV10": [-1.18, 0.18, 10.5, 10.8, 11.0], "optB88-vdW": [-1.22, 0.12, 11.1, 11.4, 11.5], "RPBE": [-1.12, 0.12, 11.1, 11.3, 11.5], "bonds_at_the_saddle": "Mo–O 2.56 Å", "log10_prefactor": 12.4}, {"step": "MoCl4* → MoCl2* + 2 Cl*, with no saddle by assumption", "note": "Many starts of MoCl4* fell apart as they relaxed on the learned potential PET-MAD, so the simulation lets it split and rejoin with no saddle, beside any path that has one. DFT didn't test that.", "reaction_energy_eV": {"rev-vdW-DF2": -0.99, "r²SCAN+rVV10": -0.95, "optB88-vdW": -0.99, "RPBE": -1.17}}, {"step": "MoCl2* → MoCl* + Cl*", "rev-vdW-DF2": [0.04, 0.38, 8.8, 9.5, 10.0], "r²SCAN+rVV10": [-0.01, 0.35, 9.1, 9.8, 10.2], "optB88-vdW": [0.06, 0.4, 8.6, 9.3, 9.9], "RPBE": [0.11, 0.49, 7.7, 8.6, 9.2], "bonds_at_the_saddle": "Mo–Cl 2.88 Å", "log10_prefactor": 12.8}, {"step": "MoCl* → Mo* + Cl*", "rev-vdW-DF2": [-0.3, 0.09, 11.7, 11.9, 12.0], "r²SCAN+rVV10": [-0.32, 0.08, 11.8, 12.0, 12.1], "optB88-vdW": [-0.28, 0.09, 11.7, 11.9, 12.0], "RPBE": [-0.19, 0.14, 11.2, 11.5, 11.6], "bonds_at_the_saddle": "Mo–Cl 2.72 Å", "log10_prefactor": 12.7}, {"step": "Mo* → Mo(s)", "reaction_energy_eV": {"rev-vdW-DF2": -1.12, "r²SCAN+rVV10": -1.18, "optB88-vdW": -1.03, "RPBE": -0.99}}, {"step": "H* + O* → OH*", "times": "4", "rev-vdW-DF2": [1.12, 1.76, -4.9, -1.6, 0.7], "r²SCAN+rVV10": [1.17, 1.86, -5.9, -2.5, 0.0], "optB88-vdW": [1.12, 1.82, -5.4, -2.1, 0.3], "RPBE": [1.11, 1.74, -4.6, -1.4, 0.8], "bonds_at_the_saddle": "O–H 1.16 Å", "log10_prefactor": 13.9}, {"step": "Cl* + OH* → HCl* + O*", "times": "4", "note": "Its lowest proposed path had no saddle. Any further barrier is the height of a pose on that path over the lowest one.", "rev-vdW-DF2": [1.37, 1.37, 1.0, 3.4, 5.0], "r²SCAN+rVV10": [1.51, 1.51, -0.5, 2.2, 4.0], "optB88-vdW": [1.35, 1.35, 1.2, 3.6, 5.2], "RPBE": [1.16, 1.16, 2.9, 4.9, 6.3], "log10_prefactor": 15.4}, {"step": "HCl* → HCl(g)", "times": "4", "rev-vdW-DF2": [0.36, 0.36, 10.5, 11.1, 11.4], "r²SCAN+rVV10": [0.43, 0.43, 9.8, 10.4, 10.9], "optB88-vdW": [0.37, 0.37, 10.4, 11.0, 11.3], "RPBE": [-0.06, 0.0, 13.0, 13.1, 13.1], "log10_prefactor": 14.2}]}, {"dose": "HCHO", "sum": "2 HCHO(g) + O* → CO2(g) + CO(g) + 4 H*", "steps": [{"step": "HCHO(g) → HCHO*", "times": "2", "rev-vdW-DF2": [-2.39, 0.0, 5.2, 5.1, 5.1], "r²SCAN+rVV10": [-2.68, 0.0, 5.2, 5.1, 5.1], "optB88-vdW": [-2.33, 0.0, 5.2, 5.1, 5.1], "RPBE": [-1.57, 0.0, 5.2, 5.1, 5.1]}, {"step": "HCHO* → HCO* + H*", "times": "2", "rev-vdW-DF2": [-0.46, 0.41, 9.9, 10.5, 10.9], "r²SCAN+rVV10": [-0.49, 0.43, 9.7, 10.3, 10.8], "optB88-vdW": [-0.44, 0.43, 9.6, 10.3, 10.7], "RPBE": [-0.42, 0.42, 9.8, 10.4, 10.8], "bonds_at_the_saddle": "C–H 1.62 Å", "log10_prefactor": 14.1}, {"step": "HCO* → CO* + H*", "times": "2", "rev-vdW-DF2": [-0.12, 0.67, 7.5, 8.6, 9.4], "r²SCAN+rVV10": [-0.16, 0.69, 7.3, 8.4, 9.2], "optB88-vdW": [-0.1, 0.7, 7.2, 8.3, 9.2], "RPBE": [-0.27, 0.53, 9.0, 9.8, 10.4], "bonds_at_the_saddle": "C–H 1.42 Å", "log10_prefactor": 14.5}, {"step": "CO* + O* → CO2*", "rev-vdW-DF2": [1.47, 1.74, -5.9, -2.7, -0.4], "r²SCAN+rVV10": [1.56, 1.86, -7.2, -3.8, -1.3], "optB88-vdW": [1.51, 1.76, -6.1, -2.8, -0.5], "RPBE": [1.58, 1.77, -6.2, -2.9, -0.6], "bonds_at_the_saddle": "C–O 1.66 Å", "log10_prefactor": 12.6}, {"step": "CO2* → CO2(g)", "rev-vdW-DF2": [1.55, 1.55, 0.1, 3.0, 5.0], "r²SCAN+rVV10": [1.77, 1.77, -2.2, 1.0, 3.3], "optB88-vdW": [1.54, 1.54, 0.2, 3.1, 5.1], "RPBE": [0.58, 0.58, 10.5, 11.6, 12.3], "log10_prefactor": 16.7}, {"step": "CO* → CO(g)", "rev-vdW-DF2": [1.97, 1.97, -4.7, -1.1, 1.4], "r²SCAN+rVV10": [2.17, 2.17, -6.7, -2.8, -0.1], "optB88-vdW": [1.91, 1.91, -4.0, -0.5, 1.8], "RPBE": [1.45, 1.45, 0.9, 3.5, 5.3], "log10_prefactor": 16.2}]}]}, "competing_reactions": {"fastest_steps_of_each_reactant_and_ligand": {"MoOCl4*": [{"step": "MoOCl4* → MoOCl2* + 2 Cl*, with no saddle by assumption", "note": "Many starts of MoOCl4* fell apart as they relaxed on the learned potential PET-MAD, so the simulation lets it split and rejoin with no saddle, beside any path that has one. DFT didn't test that.", "reaction_energy_eV": {"rev-vdW-DF2": -1.42, "r²SCAN+rVV10": -1.4, "optB88-vdW": -1.46, "RPBE": -1.45}}, {"step": "MoOCl4* → MoOCl3* + Cl*", "rev-vdW-DF2": [-1.06, 0.0, 12.2, 12.2, 12.2], "r²SCAN+rVV10": [-1.11, 0.0, 12.3, 12.3, 12.3], "optB88-vdW": [-1.06, 0.0, 12.3, 12.3, 12.3], "RPBE": [-0.89, 0.0, 12.3, 12.3, 12.3], "bonds_at_the_saddle": "Mo–Cl 2.58 Å", "log10_prefactor": 12.3}, {"step": "MoOCl4* → MoCl4* + O*", "values": "as above"}, {"step": "MoOCl4* → MoOCl4(g)", "rev-vdW-DF2": [6.07, 6.07, -46.6, -35.5, -27.7], "r²SCAN+rVV10": [6.79, 6.79, -54.3, -41.8, -33.1], "optB88-vdW": [5.98, 5.98, -45.6, -34.7, -27.0], "RPBE": [3.88, 3.88, -23.3, -16.2, -11.3], "log10_prefactor": 17.9}], "HCHO*": [{"step": "HCHO* → HCO* + H*", "values": "as above"}, {"step": "HCHO* → CH2* + O*", "rev-vdW-DF2": [-1.52, 0.41, 9.3, 10.0, 10.5], "r²SCAN+rVV10": [-1.65, 0.47, 8.7, 9.5, 10.1], "optB88-vdW": [-1.54, 0.39, 9.5, 10.1, 10.6], "RPBE": [-1.5, 0.42, 9.1, 9.9, 10.4], "bonds_at_the_saddle": "C–O 1.90 Å", "log10_prefactor": 13.6}, {"step": "HCHO* → HCHO(g)", "rev-vdW-DF2": [2.39, 2.39, -7.8, -3.4, -0.4], "r²SCAN+rVV10": [2.68, 2.68, -10.8, -5.9, -2.5], "optB88-vdW": [2.33, 2.33, -7.1, -2.9, 0.0], "RPBE": [1.57, 1.57, 1.0, 3.8, 5.8], "log10_prefactor": 17.6}]}, "the_precursor_alone": {"about": "One dose and purge of the precursor on the clean face at 400 °C, in rev-vdW-DF2's simulation.", "gases_given_off_less_taken_up_per_nm2": {"MoOCl4(g)": -16, "MoCl4(g)": 13, "Cl2(g)": 4.3, "MoOCl3(g)": 1.4, "MoO2Cl2(g)": 0.037}, "left_on_each_nm2": {"O*": 14}, "doubt": "For its gases to leave at 400 °C, the model's crowding has to weaken their binding: MoCl4's by at least 3.1 eV, Cl2's by at least 3.7 eV and MoOCl3's by at least 2.6 eV. On a real face they may stay, or react in another way.", "one_of_its_routes": "MoOCl4(g) → MoCl4(g) + O*", "steps": [{"step": "MoOCl4(g) → MoOCl4*", "values": "as above"}, {"step": "MoOCl4* → MoCl4* + O*", "values": "as above"}, {"step": "MoCl4* → MoCl4(g)", "rev-vdW-DF2": [5.74, 5.74, -42.1, -31.6, -24.3], "r²SCAN+rVV10": [5.91, 5.91, -43.9, -33.1, -25.5], "optB88-vdW": [5.64, 5.64, -41.0, -30.7, -23.5], "RPBE": [3.59, 3.59, -19.2, -12.7, -8.2], "log10_prefactor": 18.9}]}, "by_thermodynamics": {"about": "Each reactant's most favourable overall reaction by itself or with the film, whatever its rate, among the calculated solids and this network's gases, by rev-vdW-DF2's free energy at 300 °C.", "MoOCl4": {"reaction": "3/2 Mo(s) + MoOCl4(g) → 2 MoCl2(s) + 1/2 MoO2(s)", "electronic energy, and free energy at 200, 300 and 400 °C with each gas at 1 bar, in eV": {"rev-vdW-DF2": [-2.94, -1.76, -1.53, -1.3], "r²SCAN+rVV10": [-3.42, -2.24, -2.01, -1.78], "optB88-vdW": [-3.24, -2.06, -1.83, -1.6], "RPBE": [-1.34, -0.16, 0.08, 0.31]}, "agreement": "The functionals disagree on the sign at 300 °C, where they differ by up to 2.09 eV, or 153% of its mean size."}, "HCHO": {"reaction": "5/2 Mo(s) + HCHO(g) → Mo2C(s) + 1/2 MoO2(s) + H2(g)", "electronic energy, and free energy at 200, 300 and 400 °C with each gas at 1 bar, in eV": {"rev-vdW-DF2": [-2.58, -2.44, -2.37, -2.32], "r²SCAN+rVV10": [-2.65, -2.51, -2.45, -2.39], "optB88-vdW": [-2.64, -2.5, -2.44, -2.39], "RPBE": [-1.71, -1.57, -1.51, -1.46]}, "agreement": "The functionals agree on the sign at 300 °C, where they differ by up to 0.94 eV, or 43% of its mean size."}}, "decomposition_in_the_gas": {"method": "Single points in Gaussian bases in our DFT code, on PBE0-D3(BJ) structures, for the single steps that a search with the learned potential OrbMol-v2 found likeliest. Saddles have transition-state theory's rates, and bonds that break without one a ceiling, from rejoining at every collision. The rates are for 10 Pa of the vapour in 100 Pa of N2, and are forward ones alone, so less is lost where the products rejoin. Surfaces, chains and routes of several steps aren't counted, and can be far faster. Against 5 measured rates of silanes' and aluminium alkyls' eliminations at high pressure, the rates were off by a mean factor of 18.1 in ωB97M-V, 19.8 in PBE0-D3(BJ) and 86.0 in r²SCAN-D4. As free-energy barriers, in ωB97M-V, 8 differences between them of over 0.2 eV (0.68 on average) were 29% off, and 100% had the right sign. So ωB97M-V missed our pass mark (tenfold, with differences under 50% off and 85% right in sign). No transition metal's rate was checked, nor the slowing at low pressure. These rates aren't in the simulation.", "MoOCl4": {"fastest_at_400_°C": "MoOCl4 → MoOCl3 + Cl", "log10 of a ceiling on the calculated channels' forward rate per second at 200, 300 and 400 °C": {"ωB97M-V": [-3.8, -0.9, 1.0], "PBE0-D3(BJ)": [-5.6, -2.3, -0.1], "r²SCAN-D4": [-8.2, -4.3, -1.8], "ωB97M(2)": [-5.7, -2.4, -0.2], "CCSD(T)": [-4.7, -1.6, 0.4]}}, "HCHO": {"fastest_at_400_°C": "HCHO → CO + H2", "log10 of the calculated channels' forward rate per second at 200, 300 and 400 °C": {"ωB97M-V": [-27.2, -20.6, -16.0], "PBE0-D3(BJ)": [-26.6, -20.1, -15.5], "r²SCAN-D4": [-25.1, -18.9, -14.5], "ωB97M(2)": [-28.1, -21.3, -16.5], "CCSD(T)": [-27.1, -20.5, -15.9]}}}}, "simulated_growth": {"about": "Simulated every 25 °C. Growth is the metal's atoms a nm² in the last cycle, and counts from 0.15. It's unlimited, as in chemical vapour deposition, if it's over 30 or if a dose of the precursor by itself still deposits over a quarter as much after 200 to 1,900 s of it, on the shared steps, which lack any traps or routes that this cycle's add. That deposit may then still be changing, by tenfold or more. What one reactant deposits otherwise is named at about that share, and etching is a net loss of the metal. Such rates assume an endless supply of gas. Self-limited growth needn't be saturated, since the cycle may clear the residues that stop a reactant by itself. A window is where growth is self-limited, the metal's share of the deposit is within 9 at.% of the film's, the precursor doesn't go on depositing with its residues, and no foreign solid is named. One is named only if it's favoured at the end of every dose (in unlimited growth, of the precursor's), among the elements and the incomplete set of compounds, nearly all binary, that were calculated. The face also has to hold over one atom a nm² of each of its foreign elements, even if only in whole ligands, so a solid may be favoured within a window too. Of several, the one that gains most for each of its atoms is named, though another may be more stable. All four functionals put every checked deposition from a halide, a carbonyl or RuO4 too far uphill, by about half of its enthalpy's mean size, so a lack of growth, or etching, may be false even where they agree.", "doubt": "Near or below the simulated amounts of O*, DFT's layers rebuild the face or react, so their saturation is unsure, and a real face may go on reacting.", "rev-vdW-DF2": {"outcomes": {"50 to 100 °C": "no growth of Mo, with solid MoCl2 favoured", "125 to 650 °C": "no growth of Mo, with solid MoO2 favoured"}, "°C": [100, 150, 200, 250, 300, 350, 400], "Mo in a cycle": [0, 0, 0, 0, 0, 0, 0], "Mo from the precursor alone": [0, 0, 0, 0, 0, 0, 0], "at_400_°C_where_the_cycles_give_no_growth": {"left_on_each_nm2": {"O*": 14}}}, "r²SCAN+rVV10": {"outcomes": {"50 to 650 °C": "no growth of Mo, with solid MoO2 favoured"}, "°C": [100, 150, 200, 250, 300, 350, 400], "Mo in a cycle": [0, 0, 0, 0, 0, 0, 0], "Mo from the precursor alone": [0, 0, 0, 0, 0, 0, 0], "at_400_°C_where_the_cycles_give_no_growth": {"left_on_each_nm2": {"O*": 14}}}, "optB88-vdW": {"outcomes": {"50 to 100 °C": "no growth of Mo, with solid MoCl2 favoured", "125 to 650 °C": "no growth of Mo, with solid MoO2 favoured"}, "°C": [100, 150, 200, 250, 300, 350, 400], "Mo in a cycle": [0, 0, 0, 0, 0, 0, 0], "Mo from the precursor alone": [0, 0, 0, 0, 0, 0, 0], "at_400_°C_where_the_cycles_give_no_growth": {"left_on_each_nm2": {"O*": 14}}}, "RPBE": {"outcomes": {"50 to 650 °C": "no growth of Mo, with solid Mo4O11 favoured"}, "°C": [100, 150, 200, 250, 300, 350, 400], "Mo in a cycle": [0, 0, 0, 0, 0, 0, 0], "Mo from the precursor alone": [0, 0, 0, 0, 0, 0, 0], "at_400_°C_where_the_cycles_give_no_growth": {"left_on_each_nm2": {"O*": 14}}}, "rev-vdW-DF2, if every adsorbate crowds every other": {"50 to 100 °C": "no growth of Mo, with solid MoCl2 favoured", "125 to 650 °C": "no growth of Mo, with solid MoO2 favoured"}, "rev-vdW-DF2, if a metal atom can join or leave the film with one halogen, as at a kink": {"50 to 100 °C": "no growth of Mo, with solid MoCl2 favoured", "125 to 650 °C": "no growth of Mo, with solid MoO2 favoured"}}, "one_simulated_cycle": {"about": "Cycle 100 of rev-vdW-DF2's simulation at 400 °C, on each nm². Only the largest amounts are given.", "doses": [{"dose": "MoOCl4", "gases_given_off_less_taken_up": {}, "left_after_its_purge": {"O*": 14}}, {"dose": "HCHO", "gases_given_off_less_taken_up": {"HCHO(g)": -0.1, "H2(g)": 0.1, "CO(g)": 0.1}, "left_after_its_purge": {"O*": 14}}]}, "simulated_window_up_to_400_°C": {"rev-vdW-DF2": "none", "r²SCAN+rVV10": "none", "optB88-vdW": "none", "RPBE": "none", "agreement": "No functional has one.", "rev-vdW-DF2, if every adsorbate crowds every other": "none", "rev-vdW-DF2, if the steps whose tops weren't found have no barrier": "none", "rev-vdW-DF2, if a metal atom can join or leave the film with one halogen, as at a kink": "none"}}